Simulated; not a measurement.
{"formula": "SbH", "space_group": "C2/m", "property": "orbital make-up of the electronic states", "method": {"name": "r²SCAN+rVV10, with Löwdin's projections of the states", "program": "our DFT code", "known_error": "In our tests on 61 crystals, our DFT code and VASP agreed within 0.05 eV on a centre and 1 point on a share nine times in ten, but another choice of orbitals often changes a share by 10 to 60% of itself, and typically moves a centre by 0.1 eV, or by 0.3 for an early metal's d and 0.7 for a metal's p."}, "notes": ["Our DFT code projects the states on free atoms' orbitals, made orthogonal by Löwdin's method, and our own script averages over energy, so counts and shares are approximate.", "A shell's centre is the mean energy of the middle 80% of its filled states, over all its element's atoms, and its marks are the means around their 10% and 90% points. Its count includes its share of the bonds, so a formally empty shell has one too.", "Energies are from the valence-band top, and states are counted down to −12 eV, or −17 for Sb 5s and Sb 5p. A shell may have gaps between its marks, so its centre is a mean and needn't be a level. Weight in a distant band can pull a mark far out, and the centre too.", "The shares of the highest filled and the lowest empty state are means over any states that are degenerate with them. Those within 0.3 eV can differ, since a flatter band nearby can outweigh that state.", "The rest of the states lies in shells that aren't named, such as most elements' outer s, or in no orbital, as between the atoms.", "These states are calculated without spin–orbit coupling, which would split Sb 5p.", "The remaining notes are on the crystal's structure and ground state.", "The gap in r²SCAN+rVV10 is typically 20 to 30% too narrow, by our tests.", "With spin–orbit coupling a gap in r²SCAN+rVV10 is usually too narrow, so it needn't be nearer the real one than the gap without."], "values": {"filled_shells": {"Sb 5s": {"electrons_per_atom": 1.8, "centre_eV": -8.46, "lower_mark_eV": -11.2, "upper_mark_eV": -3.6}, "Sb 5p": {"electrons_per_atom": 3.1, "centre_eV": -2.22, "lower_mark_eV": -6.7, "upper_mark_eV": -0.6}, "H 1s": {"electrons_per_atom": 1.0, "centre_eV": -5.94, "lower_mark_eV": -6.3, "upper_mark_eV": -5.8}}, "shares_within_0.3_eV_of_the_valence_band_top_percent": {"Sb 5p": 93, "Sb 5s": 4, "H 1s": 1, "the rest": 2}, "shares_within_0.3_eV_of_the_conduction_band_bottom_percent": {"Sb 5p": 86, "Sb 5s": 6, "H 1s": 1, "the rest": 7}, "shares_of_the_highest_filled_state_percent": {"Sb 5p": 98, "the rest": 2}, "shares_of_the_lowest_empty_state_percent": {"Sb 5p": 84, "Sb 5s": 8, "H 1s": 3, "the rest": 5}}, "structure": {"cell": {"a": 7.058, "b": 4.076, "c": 7.769, "beta": 106.09}, "sites": [["Sb", "4i", 0.1999, 0, 0.1085], ["H", "4i", 0.0359, 0, 0.4726]], "relaxed_in": "r²SCAN+rVV10", "starting_structure": "a calculated one from the Alexandria database"}, "ground_state": {"method": "r²SCAN+rVV10", "program": "our DFT code", "energy_above_hull_meV_per_atom": 72, "magnetic_order": "none"}, "run_times": {"this_property": ["Our DFT code, r²SCAN+rVV10 single point with density of states (4 atoms, 196 k-points, 2,048-point k-mesh for the density of states): 10 s on 16 vCPUs (Intel Xeon)."]}}